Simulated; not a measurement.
{"pair": "Fe–Tc", "atomic_numbers": [26, 43], "series": ["Short-range repulsion between Fe and another atom", "Short-range repulsion between Tc and another atom"], "about": "The energy of two neutral atoms as they're pushed together, over that of the separate atoms in the same method. It sets how an ion scatters and slows in plasma etching, sputtering and implantation. Each value is that of the lowest electronic state found with the nuclei at rest. A real collision can be too fast to stay in that state, and can eject electrons, and in a solid the neighbours change the last few eV.", "method": "All-electron calculations in PySCF, spin-unrestricted, with scalar relativity (spin-free X2C), Gaussian nuclei, density fitting and no spin–orbit coupling. The basis is Dyall's uncontracted all-electron triple-zeta one, to which we added even-tempered diffuse functions, and d and f functions in its gaps. It has no counterpoise correction. Of the functionals, r²SCAN is the main one, and only ωB97M-V has a term for dispersion.", "search": "At each distance r²SCAN searched the spins and the numbers of filled σ, π, δ and φ orbitals, in the like double-zeta basis, with real orbitals and the symmetry C2v. It moved one electron at a time, tried the neighbouring distances' configurations and orbitals, and tried opposite spins on the two atoms. The other methods ranked up to twelve of its configurations within 2 eV of its lowest, in that basis. Its own lowest few and each of theirs were then run in the triple-zeta basis, where each method gives its lowest. They all start from r²SCAN's orbitals, so they can miss a state that it puts higher or lacks, as where Hartree–Fock would part the two spins further, or slide into another of the same symmetry. No solution's stability was tested, so one may be a saddle point, and too high. For each free atom, up to eight within 2 eV were run in every method. A d-block atom was also run from every high-spin filling of its s and d orbitals, and of their hybrids. Under about 100 eV, Hartree–Fock then made a like search of its own for the pair, and gives the lower of its two results. MP2 and CCSD(T) weren't run on that search's states. Since r²SCAN doesn't keep Tc's d⁵s², every method, with MP2 and CCSD(T), was also run under about 15 eV from the free atoms' Hartree–Fock orbitals, with Tc in that state and any spins opposed, and gives its lowest result.", "correlated_methods": "CCSD(T) is unrestricted MP2 in the triple-zeta basis, plus the difference between CCSD(T) and MP2 in the double-zeta one, without its highest empty orbitals. For the pair it's the lowest over the configurations that are lowest in r²SCAN, ωB97M-V or MP2. A run with an amplitude over 0.6 has broken down, and isn't counted, for the pair or for an atom. CCSD(T) also needs the same Hartree–Fock determinant in both bases. So under 100 eV it isn't given where a jump in the difference between their MP2 correlation energies suggests otherwise, as at about 0.2% of points. MP2 and CCSD(T) correlate the outer 31 of the 69 electrons, and are given only at distances where a gap still lies between those and the rest. In MP2 tests of four heavy pairs that freeze shallow shells, that raised the repulsion by up to 4% at 20 to 110 eV, and by up to 16% at a few eV.", "formulas": "ZBL, Kr–C and Molière aren't calculations of this pair. They're the general screened Coulomb formulas that simulators of sputtering and implantation use, with the last two on Firsov's screening length, as in SDTrimSP's manual (Mutzke et al., report IPP 2019-02).", "numerical_checks": "A sample of 89 pairs was searched again, about twice as widely. Atoms with open d shells are the hardest to search, and there is one such atom in 39 of those pairs, and two in 14. Of the sample's 1845 distances, the second search was over 0.05 eV lower at 5 (at worst by 0.08 eV, for Mg–La at 2.2 Å, or 4% of its energy of 2.11 eV), and the first at 4 (at worst by 0.12 eV, for Br–Zr at 2 Å, or 7.1% of its energy of -1.67 eV). At 24 test geometries of 12 pairs, a much finer grid, exact integrals on the same density, and dropping fewer nearly dependent functions each moved r²SCAN's repulsion by at most 0.004 eV, and at most 0.7%.", "lab_check": "This sort of pair hasn't been checked against measurements, which we have only for pairs of noble gases. Pairs of noble gases missed our check against 26 curves of 14 pairs, which were fitted to the scattering of fast beams between 1954 and 1974, and mostly come from one review (Leonas, Sov. Phys. Usp. 15, 266 (1973)). At the middles of those curves, from 0.4 to 78 eV, r²SCAN's closest approach is off by a mean 5.4% (the mark was 5%, the signed mean is +3.7% and the worst 13%), CCSD(T)'s by 5.4% and the ZBL formula's by 9.7%. In its changes between pairs, of a mean 0.61 Å, r²SCAN is off by 21% (the mark was a third), with the right sign in 219 of the 222 over 0.1 Å.", "doubts": ["Some of these results are doubtful; see the notes after them."], "free_atoms_in_r²SCAN": {"Fe": {"spin": 4, "highest_filled_level_eV": -4.53}, "Tc": {"spin": 5, "highest_filled_level_eV": -3.62}}, "energies_eV": [{"distance_Å": 0.25, "r²SCAN": 11324.3, "LDA": 11298.5, "PBE0": 11317.7, "ωB97M-V": 11323.4, "Hartree–Fock": 11334.7, "ZBL": 11428.4, "Kr–C": 11166.0, "Molière": 11213.8}, {"distance_Å": 0.3, "r²SCAN": 7317.9, "LDA": 7298.0, "PBE0": 7313.3, "ωB97M-V": 7317.5, "Hartree–Fock": 7327.2, "MP2": 7323.0, "CCSD(T)": 7324.1, "ZBL": 7389.2, "Kr–C": 7261.2, "Molière": 7563.9}, {"distance_Å": 0.35, "r²SCAN": 4895.5, "LDA": 4879.6, "PBE0": 4892.7, "ωB97M-V": 4895.7, "Hartree–Fock": 4904.8, "MP2": 4898.8, "CCSD(T)": 4900.3, "ZBL": 4988.3, "Kr–C": 4918.2, "Molière": 5338.4}, {"distance_Å": 0.4, "r²SCAN": 3410.5, "LDA": 3396.9, "PBE0": 3408.5, "ωB97M-V": 3411.0, "Hartree–Fock": 3420.5, "MP2": 3412.9, "CCSD(T)": 3415.0, "ZBL": 3483.1, "Kr–C": 3436.7, "Molière": 3889.3}, {"distance_Å": 0.45, "r²SCAN": 2434.2, "LDA": 2422.1, "PBE0": 2432.1, "ωB97M-V": 2434.5, "Hartree–Fock": 2442.4, "MP2": 2436.3, "CCSD(T)": 2437.8, "ZBL": 2498.8, "Kr–C": 2462.5, "Molière": 2898.9}, {"distance_Å": 0.5, "r²SCAN": 1780.3, "LDA": 1769.8, "PBE0": 1778.6, "ωB97M-V": 1780.8, "Hartree–Fock": 1787.8, "MP2": 1782.2, "CCSD(T)": 1783.4, "ZBL": 1832.8, "Kr–C": 1801.4, "Molière": 2197.4}, {"distance_Å": 0.6, "r²SCAN": 987.9, "LDA": 980.1, "PBE0": 987.0, "ωB97M-V": 988.7, "Hartree–Fock": 995.0, "MP2": 988.8, "CCSD(T)": 990.4, "ZBL": 1038.6, "Kr–C": 1013.7, "Molière": 1308.3}, {"distance_Å": 0.7, "r²SCAN": 530.3, "LDA": 524.5, "PBE0": 529.7, "ωB97M-V": 531.0, "Hartree–Fock": 535.6, "MP2": 530.0, "CCSD(T)": 531.6, "ZBL": 620.2, "Kr–C": 601.0, "Molière": 804.8}, {"distance_Å": 0.8, "r²SCAN": 293.8, "LDA": 289.3, "PBE0": 293.6, "ωB97M-V": 294.6, "Hartree–Fock": 299.7, "MP2": 292.9, "CCSD(T)": 295.0, "ZBL": 384.9, "Kr–C": 370.4, "Molière": 506.2}, {"distance_Å": 0.9, "r²SCAN": 168.6, "LDA": 164.4, "PBE0": 168.5, "ωB97M-V": 169.4, "Hartree–Fock": 175.6, "MP2": 167.0, "CCSD(T)": 169.7, "ZBL": 246.3, "Kr–C": 235.1, "Molière": 323.6}, {"distance_Å": 1.0, "r²SCAN": 98.27, "LDA": 94.35, "PBE0": 98.42, "ωB97M-V": 99.16, "Hartree–Fock": 106.3, "MP2": 95.84, "CCSD(T)": 99.42, "ZBL": 161.5, "Kr–C": 152.6, "Molière": 209.5}, {"distance_Å": 1.1, "r²SCAN": 56.92, "LDA": 53.07, "PBE0": 57.3, "ωB97M-V": 57.96, "Hartree–Fock": 66.08, "MP2": 53.6, "CCSD(T)": 58.09, "ZBL": 108.2, "Kr–C": 100.7, "Molière": 137.0}, {"distance_Å": 1.2, "r²SCAN": 32.04, "LDA": 28.23, "PBE0": 32.67, "ωB97M-V": 33.22, "Hartree–Fock": 42.49, "MP2": 27.33, "CCSD(T)": 33.12, "ZBL": 73.82, "Kr–C": 67.34, "Molière": 90.38}, {"distance_Å": 1.3, "r²SCAN": 17.23, "LDA": 13.32, "PBE0": 17.89, "ωB97M-V": 18.46, "Hartree–Fock": 28.42, "MP2": 10.98, "CCSD(T)": 18.27, "ZBL": 51.24, "Kr–C": 45.5, "Molière": 60.03}, {"distance_Å": 1.4, "r²SCAN": 8.599, "LDA": 4.653, "PBE0": 9.391, "ωB97M-V": 9.936, "Hartree–Fock": 20.38, "MP2": 1.371, "CCSD(T)": 9.449, "ZBL": 36.12, "Kr–C": 30.99, "Molière": 40.1}, {"distance_Å": 1.5, "r²SCAN": 3.802, "LDA": -0.113, "PBE0": 4.77, "ωB97M-V": 5.319, "Hartree–Fock": 15.14, "MP2": -1.604, "CCSD(T)": 5.023, "ZBL": 25.83, "Kr–C": 21.25, "Molière": 26.93}, {"distance_Å": 1.6, "r²SCAN": 1.223, "LDA": -2.559, "PBE0": 2.458, "ωB97M-V": 3.026, "Hartree–Fock": 11.41, "MP2": -5.853, "CCSD(T)": 2.116, "ZBL": 18.71, "Kr–C": 14.65, "Molière": 18.17}, {"distance_Å": 1.8, "r²SCAN": -0.738, "LDA": -4.213, "PBE0": 0.557, "ωB97M-V": 1.158, "Hartree–Fock": 6.388, "MP2": -12.21, "CCSD(T)": 0.159, "ZBL": 10.17, "Kr–C": 7.059, "Molière": 8.359}, {"distance_Å": 2.0, "r²SCAN": -1.665, "LDA": -3.842, "PBE0": -0.963, "ωB97M-V": -0.279, "Hartree–Fock": 3.621, "MP2": -0.09, "CCSD(T)": -0.673, "ZBL": 5.749, "Kr–C": 3.448, "Molière": 3.895}], "closest_approach": {"about": "The turning point of a head-on collision with that energy in the centre-of-mass frame, by interpolating each method's energies.", "values": [{"energy_eV": 1, "distance_Å": {"r²SCAN": 1.614, "LDA": 1.47, "PBE0": 1.747, "ωB97M-V": 1.817, "MP2": 1.409, "CCSD(T)": 1.687, "ZBL": 2.683, "Kr–C": 2.352, "Molière": 2.362}, "formulas'_errors_in_%_of_r²SCAN's_distance": {"ZBL": 66.2, "Kr–C": 45.7, "Molière": 46.3}, "of_the_methods_but_Hartree–Fock": {"spread_in_%_of_r²SCAN's_distance": 25.3, "against_ZBL": "all stop the atoms closer together"}}, {"energy_eV": 3, "distance_Å": {"r²SCAN": 1.525, "LDA": 1.428, "PBE0": 1.569, "ωB97M-V": 1.602, "MP2": 1.374, "CCSD(T)": 1.561, "ZBL": 2.243, "Kr–C": 2.039, "Molière": 2.069}, "formulas'_errors_in_%_of_r²SCAN's_distance": {"ZBL": 47.1, "Kr–C": 33.7, "Molière": 35.7}, "of_the_methods_but_Hartree–Fock": {"spread_in_%_of_r²SCAN's_distance": 14.9, "against_ZBL": "all stop the atoms closer together"}}, {"energy_eV": 10, "distance_Å": {"r²SCAN": 1.379, "LDA": 1.332, "PBE0": 1.39, "ωB97M-V": 1.399, "Hartree–Fock": 1.646, "MP2": 1.308, "CCSD(T)": 1.391, "ZBL": 1.806, "Kr–C": 1.704, "Molière": 1.754}, "formulas'_errors_in_%_of_r²SCAN's_distance": {"ZBL": 30.9, "Kr–C": 23.6, "Molière": 27.1}, "of_the_methods_but_Hartree–Fock": {"spread_in_%_of_r²SCAN's_distance": 6.6, "against_ZBL": "all stop the atoms closer together"}}, {"energy_eV": 30, "distance_Å": {"r²SCAN": 1.211, "LDA": 1.191, "PBE0": 1.215, "ωB97M-V": 1.218, "Hartree–Fock": 1.285, "MP2": 1.187, "CCSD(T)": 1.217, "ZBL": 1.455, "Kr–C": 1.409, "Molière": 1.473}, "formulas'_errors_in_%_of_r²SCAN's_distance": {"ZBL": 20.1, "Kr–C": 16.3, "Molière": 21.6}, "of_the_methods_but_Hartree–Fock": {"spread_in_%_of_r²SCAN's_distance": 2.5, "against_ZBL": "all stop the atoms closer together"}}, {"energy_eV": 100, "distance_Å": {"r²SCAN": 0.997, "LDA": 0.99, "PBE0": 0.997, "ωB97M-V": 0.998, "Hartree–Fock": 1.013, "MP2": 0.992, "CCSD(T)": 0.999, "ZBL": 1.12, "Kr–C": 1.102, "Molière": 1.176}, "formulas'_errors_in_%_of_r²SCAN's_distance": {"ZBL": 12.4, "Kr–C": 10.5, "Molière": 17.9}, "of_the_methods_but_Hartree–Fock": {"spread_in_%_of_r²SCAN's_distance": 0.9, "against_ZBL": "all stop the atoms closer together"}}, {"energy_eV": 300, "distance_Å": {"r²SCAN": 0.796, "LDA": 0.794, "PBE0": 0.796, "ωB97M-V": 0.797, "Hartree–Fock": 0.8, "MP2": 0.796, "CCSD(T)": 0.797, "ZBL": 0.855, "Kr–C": 0.846, "Molière": 0.917}, "formulas'_errors_in_%_of_r²SCAN's_distance": {"ZBL": 7.4, "Kr–C": 6.2, "Molière": 15.2}, "of_the_methods_but_Hartree–Fock": {"spread_in_%_of_r²SCAN's_distance": 0.4, "against_ZBL": "all stop the atoms closer together"}}, {"energy_eV": 1000, "distance_Å": {"r²SCAN": 0.598, "LDA": 0.597, "PBE0": 0.598, "ωB97M-V": 0.598, "Hartree–Fock": 0.599, "MP2": 0.598, "CCSD(T)": 0.598, "ZBL": 0.607, "Kr–C": 0.602, "Molière": 0.655}, "formulas'_errors_in_%_of_r²SCAN's_distance": {"ZBL": 1.5, "Kr–C": 0.8, "Molière": 9.5}, "of_the_methods_but_Hartree–Fock": {"spread_in_%_of_r²SCAN's_distance": 0.3, "against_ZBL": "all stop the atoms closer together"}}, {"energy_eV": 3000, "distance_Å": {"r²SCAN": 0.4186, "LDA": 0.418, "PBE0": 0.4185, "ωB97M-V": 0.4186, "Hartree–Fock": 0.4191, "MP2": 0.4187, "CCSD(T)": 0.4188, "ZBL": 0.422, "Kr–C": 0.42, "Molière": 0.444}, "formulas'_errors_in_%_of_r²SCAN's_distance": {"ZBL": 0.8, "Kr–C": 0.3, "Molière": 6.1}, "of_the_methods_but_Hartree–Fock": {"spread_in_%_of_r²SCAN's_distance": 0.2, "against_ZBL": "all stop the atoms closer together"}}]}, "momentum_transfer_cross_section": {"about": "The classical scattering integral of 1 − cos θ over the impact area, at that energy in the centre-of-mass frame, by our own quadrature. A calculated curve counts only where it's positive, so the pair's attraction is left out. The nuclear stopping is the energy that the moving atom loses to one at rest, integrated over the impact area, and so is that area times half its loss in a head-on collision. It's for the elements' mean masses, and leaves out electronic stopping.", "values": [{"energy_eV": 100, "area_Å²": {"r²SCAN": 3.55, "LDA": 3.51, "PBE0": 3.55, "ωB97M-V": 3.55, "MP2": 3.53, "CCSD(T)": 3.57, "ZBL": 4.62, "Kr–C": 4.44, "Molière": 4.99}, "formulas'_errors_in_%_of_r²SCAN's_area": {"ZBL": 30.0, "Kr–C": 25.0, "Molière": 40.3}, "nuclear_stopping": {"Fe on Tc": {"energy_in_the_laboratory_eV": 157, "eV_Å²": {"r²SCAN": 258.0, "ZBL": 335.0}}, "Tc on Fe": {"energy_in_the_laboratory_eV": 275, "eV_Å²": {"r²SCAN": 452.0, "ZBL": 588.0}}}}, {"energy_eV": 300, "area_Å²": {"r²SCAN": 2.33, "LDA": 2.32, "PBE0": 2.33, "ωB97M-V": 2.33, "MP2": 2.34, "CCSD(T)": 2.34, "ZBL": 2.76, "Kr–C": 2.7, "Molière": 3.14}, "formulas'_errors_in_%_of_r²SCAN's_area": {"ZBL": 18.4, "Kr–C": 15.8, "Molière": 34.7}, "nuclear_stopping": {"Fe on Tc": {"energy_in_the_laboratory_eV": 471, "eV_Å²": {"r²SCAN": 509.0, "ZBL": 602.0}}, "Tc on Fe": {"energy_in_the_laboratory_eV": 826, "eV_Å²": {"r²SCAN": 892.0, "ZBL": 1060.0}}}}, {"energy_eV": 1000, "area_Å²": {"r²SCAN": 1.35, "LDA": 1.35, "PBE0": 1.35, "ωB97M-V": 1.35, "MP2": 1.36, "CCSD(T)": 1.36, "ZBL": 1.45, "Kr–C": 1.43, "Molière": 1.69}, "formulas'_errors_in_%_of_r²SCAN's_area": {"ZBL": 7.1, "Kr–C": 5.3, "Molière": 25.0}, "nuclear_stopping": {"Fe on Tc": {"energy_in_the_laboratory_eV": 1570, "eV_Å²": {"r²SCAN": 984.0, "ZBL": 1050.0}}, "Tc on Fe": {"energy_in_the_laboratory_eV": 2753, "eV_Å²": {"r²SCAN": 1730.0, "ZBL": 1850.0}}}}, {"energy_eV": 3000, "area_Å²": {"r²SCAN": 0.722, "LDA": 0.72, "PBE0": 0.722, "ωB97M-V": 0.722, "MP2": 0.724, "CCSD(T)": 0.723, "ZBL": 0.733, "Kr–C": 0.725, "Molière": 0.838}, "formulas'_errors_in_%_of_r²SCAN's_area": {"ZBL": 1.5, "Kr–C": 0.4, "Molière": 16.0}, "nuclear_stopping": {"Fe on Tc": {"energy_in_the_laboratory_eV": 4711, "eV_Å²": {"r²SCAN": 1570.0, "ZBL": 1600.0}}, "Tc on Fe": {"energy_in_the_laboratory_eV": 8260, "eV_Å²": {"r²SCAN": 2760.0, "ZBL": 2800.0}}}}]}, "electronic_states": {"about": "In r²SCAN. The screening is the energy as a share of the bare nuclei's repulsion. The spin is the excess of electrons with one spin over those with the other, or 2S. Where S² is well over S(S + 1), the determinant mixes several spin states, and its spin needn't be the true ground state's. Other methods' spins are given where their lowest configuration's differs. A dipole is positive if the second atom's end is. The next configuration's energy is over the lowest's, and is given only where one that was run lies within 1 eV. It has to differ in its numbers of σ, π, δ or φ electrons, or of doubly filled orbitals.", "values": [{"distance_Å": 0.25, "screening": 0.176, "electrons": "28 σ, 28 π, 12 δ, 1 φ", "spin": 1, "S²": 0.75, "highest_filled_level_eV": -3.27, "dipole_D": -0.87, "starts_tried": 10}, {"distance_Å": 0.3, "screening": 0.136, "electrons": "29 σ, 28 π, 12 δ", "spin": 1, "S²": 0.76, "highest_filled_level_eV": -4.37, "dipole_D": 1.07, "starts_tried": 7}, {"distance_Å": 0.35, "screening": 0.106, "electrons": "29 σ, 28 π, 12 δ", "spin": 1, "S²": 0.76, "highest_filled_level_eV": -3.97, "dipole_D": 0.4, "starts_tried": 7}, {"distance_Å": 0.4, "screening": 0.0847, "electrons": "29 σ, 28 π, 12 δ", "spin": 1, "S²": 0.76, "highest_filled_level_eV": -3.52, "dipole_D": -0.14, "starts_tried": 6}, {"distance_Å": 0.45, "screening": 0.068, "electrons": "29 σ, 28 π, 12 δ", "spin": 1, "S²": 0.76, "highest_filled_level_eV": -3.62, "dipole_D": -0.26, "next_configuration_eV": 0.33, "starts_tried": 19}, {"distance_Å": 0.5, "screening": 0.0553, "electrons": "29 σ, 28 π, 12 δ", "spin": 1, "S²": 0.76, "highest_filled_level_eV": -3.76, "dipole_D": -0.1, "next_configuration_eV": 0.25, "starts_tried": 19}, {"distance_Å": 0.6, "screening": 0.0368, "electrons": "30 σ, 29 π, 10 δ", "spin": 3, "S²": 4.06, "highest_filled_level_eV": -3.92, "dipole_D": 0.87, "spin_in_other_methods": {"Hartree–Fock": 5}, "next_configuration_eV": 0.14, "starts_tried": 23}, {"distance_Å": 0.7, "screening": 0.0231, "electrons": "30 σ, 30 π, 9 δ", "spin": 3, "S²": 3.79, "highest_filled_level_eV": -4.15, "dipole_D": 0.66, "next_configuration_eV": 0.02, "starts_tried": 23}, {"distance_Å": 0.8, "screening": 0.0146, "electrons": "30 σ, 30 π, 9 δ", "spin": 3, "S²": 3.82, "highest_filled_level_eV": -4.23, "dipole_D": 0.79, "next_configuration_eV": 0.18, "starts_tried": 31}, {"distance_Å": 0.9, "screening": 0.00942, "electrons": "30 σ, 29 π, 10 δ", "spin": 3, "S²": 3.78, "highest_filled_level_eV": -3.51, "dipole_D": 0.65, "next_configuration_eV": 0.15, "starts_tried": 23}, {"distance_Å": 1.0, "screening": 0.0061, "electrons": "30 σ, 29 π, 10 δ", "spin": 3, "S²": 3.77, "highest_filled_level_eV": -3.52, "dipole_D": 0.65, "spin_in_other_methods": {"Hartree–Fock": 1}, "next_configuration_eV": 0.21, "starts_tried": 22}, {"distance_Å": 1.1, "screening": 0.00389, "electrons": "30 σ, 29 π, 10 δ", "spin": 3, "S²": 3.82, "highest_filled_level_eV": -3.49, "dipole_D": 0.64, "spin_in_other_methods": {"Hartree–Fock": 1}, "next_configuration_eV": 0.06, "starts_tried": 22}, {"distance_Å": 1.2, "screening": 0.00239, "electrons": "31 σ, 28 π, 10 δ", "spin": 3, "S²": 3.76, "highest_filled_level_eV": -3.7, "dipole_D": 0.43, "spin_in_other_methods": {"Hartree–Fock": 1}, "next_configuration_eV": 0.1, "starts_tried": 39}, {"distance_Å": 1.3, "screening": 0.00139, "electrons": "31 σ, 28 π, 10 δ", "spin": 3, "S²": 3.77, "highest_filled_level_eV": -3.75, "dipole_D": 0.47, "spin_in_other_methods": {"LDA": 1, "PBE0": 1, "ωB97M-V": 1, "Hartree–Fock": 1}, "next_configuration_eV": 0.06, "starts_tried": 42}, {"distance_Å": 1.4, "screening": 0.000748, "electrons": "30 σ, 28 π, 11 δ", "spin": 1, "S²": 0.78, "highest_filled_level_eV": -2.55, "dipole_D": 0.66, "spin_in_other_methods": {"MP2": 3}, "next_configuration_eV": 0.08, "starts_tried": 38}, {"distance_Å": 1.5, "screening": 0.000354, "electrons": "30 σ, 28 π, 11 δ", "spin": 1, "S²": 0.76, "highest_filled_level_eV": -2.74, "dipole_D": 0.73, "spin_in_other_methods": {"MP2": 3}, "next_configuration_eV": 0.1, "starts_tried": 39}, {"distance_Å": 1.6, "screening": 0.000122, "electrons": "30 σ, 29 π, 10 δ", "spin": 3, "S²": 3.78, "highest_filled_level_eV": -3.3, "dipole_D": 1.02, "spin_in_other_methods": {"LDA": 1, "PBE0": 1, "ωB97M-V": 1, "Hartree–Fock": "1, though it failed on another state, which may be lower", "MP2": "1, though it failed on another state, which may be lower", "CCSD(T)": "1, though it failed on another state, which may be lower"}, "next_configuration_eV": 0.05, "starts_tried": 43}, {"distance_Å": 1.8, "screening": -8.25e-05, "electrons": "30 σ, 30 π, 9 δ", "spin": 3, "S²": 4.8, "highest_filled_level_eV": -3.89, "dipole_D": 1.1, "spin_in_other_methods": {"ωB97M-V": 1, "Hartree–Fock": 1, "MP2": 1}, "next_configuration_eV": 0.02, "starts_tried": 49}, {"distance_Å": 2.0, "screening": -0.000207, "electrons": "31 σ, 30 π, 8 δ", "spin": 7, "S²": 15.85, "highest_filled_level_eV": -4.44, "dipole_D": 0.42, "spin_in_other_methods": {"LDA": 5, "Hartree–Fock": 1}, "next_configuration_eV": 0.23, "starts_tried": 55}]}, "convergence_with_the_basis": [{"distance_Å": 0.4, "r²SCAN_eV": {"double_zeta": 3446.3, "triple_zeta": 3410.5, "quadruple_zeta": 3405.2}, "triple_over_quadruple_in_%": 0.2}, {"distance_Å": 0.8, "r²SCAN_eV": {"double_zeta": 298.1, "triple_zeta": 293.8, "quadruple_zeta": 292.9}, "triple_over_quadruple_in_%": 0.3}, {"distance_Å": 1.2, "r²SCAN_eV": {"double_zeta": 32.76, "triple_zeta": 32.04, "quadruple_zeta": 31.84}, "triple_over_quadruple_in_%": 0.6}, {"distance_Å": 1.5, "r²SCAN_eV": {"double_zeta": 4.083, "triple_zeta": 3.802, "quadruple_zeta": 3.754}, "triple_over_quadruple_in_%": 1.3}], "against_VASP": {"about": "How close VASP's PAW files can come. These are other runs than those above: r²SCAN without spin and with Fermi smearing of 0.3 eV, for the pair and its atoms, so that both codes treat spin and occupations alike. The values are free energies. VASP had its PBE-made files, a cubic box of 11 Å and the stated cutoff. Its error is against PySCF with all electrons, and includes those of its frozen cores, its overlapping spheres, its cutoff and its box, and that of PySCF's basis. The box's reached 3.5% in tests with Cs, at 3 eV. VASP's error is given as a percentage only where the all-electron repulsion is over 3 eV. A null is a run that didn't converge or finish, as VASP's may not where its spheres overlap far.", "values": [{"distance_Å": 0.9, "all_electrons_eV": 162.9, "VASP_eV": {"Fe and Tc at 400 eV": 19.53, "Fe_pv and Tc_pv at 400 eV": 187.1, "Fe_sv_GW and Tc_sv_GW at 900 eV": 221.6}, "error_in_%": {"Fe and Tc at 400 eV": -88.0, "Fe_pv and Tc_pv at 400 eV": 14.8, "Fe_sv_GW and Tc_sv_GW at 900 eV": 36.0}}, {"distance_Å": 1.0, "all_electrons_eV": 92.66, "VASP_eV": {"Fe and Tc at 400 eV": 2.022, "Fe_pv and Tc_pv at 400 eV": 98.9, "Fe_sv_GW and Tc_sv_GW at 900 eV": 118.4}, "error_in_%": {"Fe and Tc at 400 eV": -97.8, "Fe_pv and Tc_pv at 400 eV": 6.7, "Fe_sv_GW and Tc_sv_GW at 900 eV": 27.8}}, {"distance_Å": 1.1, "all_electrons_eV": 51.2, "VASP_eV": {"Fe and Tc at 400 eV": -5.138, "Fe_pv and Tc_pv at 400 eV": 49.88, "Fe_sv_GW and Tc_sv_GW at 900 eV": 61.54}, "error_in_%": {"Fe and Tc at 400 eV": -110.0, "Fe_pv and Tc_pv at 400 eV": -2.6, "Fe_sv_GW and Tc_sv_GW at 900 eV": 20.2}}, {"distance_Å": 1.2, "all_electrons_eV": 26.21, "VASP_eV": {"Fe and Tc at 400 eV": -6.87, "Fe_pv and Tc_pv at 400 eV": 24.29, "Fe_sv_GW and Tc_sv_GW at 900 eV": 30.19}, "error_in_%": {"Fe and Tc at 400 eV": -126.2, "Fe_pv and Tc_pv at 400 eV": -7.3, "Fe_sv_GW and Tc_sv_GW at 900 eV": 15.2}}, {"distance_Å": 1.3, "all_electrons_eV": 11.32, "VASP_eV": {"Fe and Tc at 400 eV": -6.613, "Fe_pv and Tc_pv at 400 eV": 11.01, "Fe_sv_GW and Tc_sv_GW at 900 eV": 12.78}, "error_in_%": {"Fe and Tc at 400 eV": -158.4, "Fe_pv and Tc_pv at 400 eV": -2.7, "Fe_sv_GW and Tc_sv_GW at 900 eV": 13.0}}, {"distance_Å": 1.4, "all_electrons_eV": 2.708, "VASP_eV": {"Fe and Tc at 400 eV": -6.235, "Fe_pv and Tc_pv at 400 eV": 3.682, "Fe_sv_GW and Tc_sv_GW at 900 eV": 3.214}}, {"distance_Å": 1.5, "all_electrons_eV": -2.058, "VASP_eV": {"Fe and Tc at 400 eV": -6.246, "Fe_pv and Tc_pv at 400 eV": -0.715, "Fe_sv_GW and Tc_sv_GW at 900 eV": -1.872}}, {"distance_Å": 1.6, "all_electrons_eV": -4.545, "VASP_eV": {"Fe and Tc at 400 eV": -6.449, "Fe_pv and Tc_pv at 400 eV": -3.402, "Fe_sv_GW and Tc_sv_GW at 900 eV": -4.449}}, {"distance_Å": 1.8, "all_electrons_eV": -6.13, "VASP_eV": {"Fe and Tc at 400 eV": -6.545, "Fe_pv and Tc_pv at 400 eV": -5.709, "Fe_sv_GW and Tc_sv_GW at 900 eV": -6.081}}, {"distance_Å": 2.0, "all_electrons_eV": -5.853, "VASP_eV": {"Fe and Tc at 400 eV": -5.949, "Fe_pv and Tc_pv at 400 eV": -5.763, "Fe_sv_GW and Tc_sv_GW at 900 eV": -5.827}}, {"distance_Å": 2.2, "all_electrons_eV": -5.019, "VASP_eV": {"Fe and Tc at 400 eV": -5.028, "Fe_pv and Tc_pv at 400 eV": -4.993, "Fe_sv_GW and Tc_sv_GW at 900 eV": -5.002}}]}, "notes_on_the_results": {"doubts": ["r²SCAN's lowest free Tc atom has a hybrid of s and dz², where Hartree–Fock's and CCSD(T)'s is d⁵s². So their curves end in unlike atoms, and r²SCAN's last few eV are less sure, as are the formulas' errors against them.", "At 1.5, 1.8, 2 Å a coupled-cluster amplitude is over 0.25, so one determinant describes the pair poorly, and MP2 and CCSD(T) are less sure there.", "At 1.2, 1.3, 1.4, 1.5, 1.6, 1.8 Å MP2 is over 1.5 eV and over 10% from CCSD(T), so its second order isn't enough there."]}, "run_times": ["a free atom's levels in PySCF, in r²SCAN and then Hartree–Fock, to choose its frozen core, 2 runs (1 atoms): 6 to 9 s each on 16 vCPUs (AMD EPYC).", "all-electron runs of a free atom in PySCF: a search of its configurations in r²SCAN, and then LDA, PBE0, ωB97M-V, Hartree–Fock, MP2 and CCSD(T), 2 runs (1 atoms): 110 to 128 s each on 16 vCPUs (AMD EPYC, Intel Xeon).", "all-electron runs of the pair at each distance in PySCF: a search of its configurations in r²SCAN, and then LDA, PBE0, ωB97M-V, Hartree–Fock, MP2 and CCSD(T) (2 atoms): 13,655 s on 32 vCPUs (AMD EPYC).", "a search of the pair's configurations, in all-electron Hartree–Fock in PySCF (2 atoms): 4,643 s on 16 vCPUs (AMD EPYC).", "all-electron runs of a free atom in PySCF, from each high-spin filling of its s and d orbitals: r²SCAN, LDA, PBE0, ωB97M-V, Hartree–Fock, MP2 and CCSD(T), 2 runs (1 atoms): 98 to 650 s each on 16 vCPUs (AMD EPYC, Intel Xeon).", "all-electron runs of the pair in PySCF, in each method, from its free atoms' Hartree–Fock orbitals (2 atoms): 2,624 s on 16 vCPUs (AMD EPYC).", "all-electron r²SCAN single points without spin in PySCF, of the pair and its atoms (2 atoms): 241 s on 16 vCPUs (AMD EPYC)."]}